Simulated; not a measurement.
{"material": "amorphous Mg₀.₉Hf₀.₁O₁.₁ on Ge", "family": "amorphous insulators on silicon, germanium and other cubic channels", "design": {"channel": "Ge", "host": "Mg", "guest": "Hf", "share": 0.1, "nitrogen": 0}, "what": "one cell of amorphous Mg₀.₉Hf₀.₁O₁.₁", "formula": "Hf6Mg54O66", "method": "Quenched from the melt with the learned potential PET-MAD, which also gave the vibrations, and relaxed with its cell in r²SCAN (our DFT code). The gap with vibrations is from one snapshot, so its difference from the gap at rest is noisy. A gap is at Γ. It passes over one filled level for every 20 anions, and up to as many empty ones that are spread over fewer than ten atoms. The optical permittivity is from r²SCAN in VASP.", "check_against_measurements": {"summary": "This method failed its check, against internal photoemission from one group on 12 channels and photoemission from seven groups on silicon. Between channels, a change in the insulator's conduction edge over the channel's valence edge was 0.68 eV off (root mean square), where 0.5 was allowed and predicting no change gives 0.70. A change of insulator was 0.69 eV off for electrons, against 0.64, and 0.87 for holes, against 0.92. Without silica, both were about twice as far off as predicting no change. Against internal photoemission, the conduction edges of insulators other than silica lay 0.5 eV too low on silicon, on average, and 0.5 eV too high on germanium. Barriers for holes were 0.7 eV too high on average, and Al₂O₃'s and HfO₂'s on silicon 0.9 to 2.3 eV too high. Nine of the alloy channels weren't compared, SiGe among them. The channel's gap, which the barrier for electrons subtracts, is unchecked, as are the density, the permittivity and the bonds.", "properties": {}}, "caveats": ["By our own rule, a cell is partly crystallised if its cations' strongest Bragg peak is over half a perfect crystal's. Glassy ones have 0.15 to 0.4 of it, and some lie between.", "The hybrid's gaps of these glasses can miss those of real films by about 2 eV either way. Silica's is 9.9 eV against a measured 8.9 (Afanas'ev and Stesmans, 2000)."], "quench_ps": 14.4, "partly_crystallised": false, "density_g_cm3": 3.912, "optical_permittivity_zz": 3.058, "gap_ev": {"r2scan": 3.593, "hse06": 4.552, "dielectric_dependent_pbe0": 6.004, "dielectric_dependent_pbe0_with_vibrations": 5.829}, "cations": {"Hf": {"anions_around": 6.167, "median_bond_angstrom": 2.096}, "Mg": {"anions_around": 4.722, "median_bond_angstrom": 2.035}}, "largest_force_left_ev_angstrom": 0.017, "structure_from_learned_potential": {"lattice_angstrom": [[11.391, 0.0, 0.0], [0.0, 11.391, 0.0], [0.0, 0.0, 11.391]], "sites_fractional": [["Hf", 0.8783, 0.7833, 0.3018], ["Mg", 0.8672, 0.2431, 0.665], ["O", 0.7434, 0.1102, 0.232], ["O", 0.2104, 0.4892, 0.9938], ["Mg", 0.0507, 0.4587, 0.7696], ["Mg", 0.767, 0.2001, 0.9402], ["O", 0.0943, 0.8335, 0.6733], ["Mg", 0.3063, 0.8712, 0.4294], ["Mg", 0.4969, 0.14, 0.9572], ["O", 0.1839, 0.3758, 0.3335], ["O", 0.34, 0.8422, 0.6457], ["O", 0.1114, 0.219, 0.5203], ["Mg", 0.0668, 0.5823, 0.0187], ["O", 0.8885, 0.2754, 0.0569], ["Hf", 0.8429, 0.4214, 0.1464], ["O", 0.9746, 0.5659, 0.8848], ["Hf", 0.2368, 0.1301, 0.9989], ["O", 0.8182, 0.8502, 0.1493], ["Mg", 0.1323, 0.2002, 0.7106], ["Mg", 0.5035, 0.5411, 0.775], ["O", 0.2384, 0.9673, 0.892], ["O", 0.737, 0.1978, 0.7708], ["Mg", 0.743, 0.6684, 0.0993], ["O", 0.8491, 0.621, 0.2285], ["O", 0.8192, 0.6527, 0.7073], ["O", 0.7397, 0.8807, 0.3756], ["O", 0.4425, 0.3827, 0.7009], ["Mg", 0.612, 0.2985, 0.6893], ["Mg", 0.6226, 0.2285, 0.1863], ["Mg", 0.0642, 0.322, 0.0272], ["Mg", 0.9864, 0.0714, 0.8869], ["Mg", 0.7048, 0.3848, 0.391], ["O", 0.4149, 0.0144, 0.4526], ["O", 0.0181, 0.4606, 0.1284], ["O", 0.1516, 0.7268, 0.0352], ["Mg", 0.4426, 0.9926, 0.6261], ["Mg", 0.1184, 0.8795, 0.9783], ["Mg", 0.4052, 0.0347, 0.2426], ["O", 0.5524, 0.7062, 0.8002], ["Mg", 0.1816, 0.7564, 0.202], ["Mg", 0.6495, 0.0453, 0.7471], ["O", 0.2788, 0.8894, 0.2522], ["Mg", 0.8947, 0.1182, 0.1413], ["Mg", 0.9917, 0.2988, 0.4095], ["Mg", 0.9393, 0.9322, 0.7024], ["O", 0.6596, 0.4519, 0.7818], ["O", 0.7696, 0.9169, 0.7276], ["Mg", 0.8181, 0.5124, 0.8377], ["O", 0.9161, 0.9367, 0.5217], ["Mg", 0.3485, 0.3868, 0.9976], ["O", 0.9569, 0.6885, 0.4388], ["Mg", 0.6958, 0.5413, 0.6321], ["O", 0.2574, 0.1246, 0.2955], ["Mg", 0.3434, 0.6119, 0.3927], ["O", 0.1511, 0.9808, 0.4532], ["O", 0.534, 0.5917, 0.5937], ["Mg", 0.3022, 0.6384, 0.9564], ["O", 0.4042, 0.7666, 0.0235], ["Mg", 0.4609, 0.427, 0.5253], ["O", 0.1729, 0.362, 0.704], ["Hf", 0.328, 0.2876, 0.2867], ["O", 0.3811, 0.4062, 0.1661], ["O", 0.4896, 0.1933, 0.2879], ["O", 0.2763, 0.5346, 0.5445], ["Mg", 0.5492, 0.6862, 0.9731], ["Hf", 0.2211, 0.6953, 0.642], ["O", 0.4534, 0.7488, 0.3881], ["Mg", 0.3844, 0.2202, 0.7286], ["Mg", 0.5055, 0.1869, 0.4708], ["O", 0.0743, 0.6072, 0.6793], ["O", 0.9806, 0.1012, 0.295], ["Mg", 0.5234, 0.4957, 0.2036], ["O", 0.2758, 0.0994, 0.6671], ["O", 0.8702, 0.1933, 0.4999], ["O", 0.472, 0.5111, 0.9499], ["O", 0.7228, 0.7559, 0.9562], ["O", 0.8662, 0.3741, 0.3158], ["O", 0.9917, 0.0967, 0.7111], ["O", 0.8972, 0.4123, 0.704], ["O", 0.579, 0.6537, 0.1543], ["O", 0.7415, 0.5457, 0.4646], ["O", 0.3592, 0.2335, 0.9029], ["Mg", 0.0562, 0.8358, 0.4907], ["Mg", 0.9311, 0.558, 0.5955], ["O", 0.666, 0.3931, 0.2158], ["Mg", 0.1945, 0.4635, 0.1811], ["Mg", 0.8882, 0.5347, 0.3752], ["Mg", 0.2195, 0.9477, 0.7229], ["O", 0.2109, 0.2668, 0.1068], ["O", 0.5827, 0.8828, 0.5792], ["O", 0.3544, 0.282, 0.4714], ["Mg", 0.7094, 0.7669, 0.7894], ["Mg", 0.1156, 0.5927, 0.4126], ["O", 0.0409, 0.8426, 0.2757], ["O", 0.3135, 0.6204, 0.7764], ["O", 0.5216, 0.0049, 0.8556], ["O", 0.617, 0.2488, 0.0095], ["O", 0.7575, 0.5033, 0.011], ["Mg", 0.297, 0.4652, 0.7097], ["O", 0.5344, 0.9248, 0.2364], ["Mg", 0.7537, 0.8851, 0.5555], ["Mg", 0.2576, 0.1228, 0.4874], ["Mg", 0.6168, 0.417, 0.9537], ["Mg", 0.8311, 0.886, 0.9782], ["O", 0.0177, 0.4658, 0.4744], ["O", 0.3876, 0.0585, 0.0662], ["Mg", 0.4036, 0.9195, 0.9482], ["O", 0.4766, 0.5032, 0.369], ["Mg", 0.1853, 0.3757, 0.5144], ["O", 0.2021, 0.7366, 0.469], ["Mg", 0.9823, 0.7107, 0.7897], ["Mg", 0.4926, 0.7519, 0.6502], ["Mg", 0.8294, 0.0818, 0.3798], ["Hf", 0.1285, 0.0068, 0.2686], ["O", 0.8465, 0.0565, 0.9848], ["O", 0.5258, 0.1426, 0.65], ["O", 0.2165, 0.6087, 0.2719], ["O", 0.6092, 0.3257, 0.5161], ["O", 0.9764, 0.8762, 0.8762], ["Mg", 0.5815, 0.6241, 0.4282], ["O", 0.1043, 0.0228, 0.0853], ["Mg", 0.5471, 0.8954, 0.4081], ["O", 0.0985, 0.2023, 0.8998], ["Mg", 0.4596, 0.7779, 0.195], ["Mg", 0.0103, 0.0839, 0.527], ["Mg", 0.6932, 0.9493, 0.2109]]}, "structure_after_r2scan": {"lattice_angstrom": [[11.523, 0.085, 0.19], [0.085, 11.224, -0.255], [0.19, -0.255, 11.297]], "sites_fractional": [["Hf", 0.8836, 0.7909, 0.3031], ["Mg", 0.8672, 0.2275, 0.6837], ["O", 0.7403, 0.1141, 0.2334], ["O", 0.2103, 0.4886, 0.9595], ["Mg", 0.0834, 0.447, 0.8185], ["Mg", 0.7637, 0.1953, 0.9445], ["O", 0.0918, 0.8221, 0.6663], ["Mg", 0.3058, 0.8682, 0.4275], ["Mg", 0.4922, 0.1402, 0.9467], ["O", 0.2041, 0.4098, 0.3445], ["O", 0.3355, 0.8446, 0.6352], ["O", 0.1028, 0.2204, 0.5211], ["Mg", 0.07, 0.5868, 0.031], ["O", 0.8825, 0.2757, 0.0657], ["Hf", 0.8395, 0.4325, 0.1556], ["O", 0.9729, 0.5717, 0.9031], ["Hf", 0.2365, 0.1365, 0.9943], ["O", 0.8236, 0.8489, 0.1503], ["Mg", 0.1212, 0.2023, 0.7079], ["Mg", 0.5088, 0.5447, 0.7722], ["O", 0.2342, 0.9676, 0.8881], ["O", 0.727, 0.1905, 0.775], ["Mg", 0.743, 0.6717, 0.1008], ["O", 0.8441, 0.6212, 0.23], ["O", 0.8372, 0.6345, 0.709], ["O", 0.7384, 0.8972, 0.3746], ["O", 0.4438, 0.3918, 0.7079], ["Mg", 0.6083, 0.2977, 0.684], ["Mg", 0.621, 0.2298, 0.1829], ["Mg", 0.0494, 0.3089, 0.0409], ["Mg", 0.9869, 0.0668, 0.8868], ["Mg", 0.69, 0.3957, 0.3862], ["O", 0.4104, 0.0171, 0.4504], ["O", 0.0225, 0.4604, 0.1346], ["O", 0.1558, 0.7319, 0.0268], ["Mg", 0.4314, 0.9998, 0.6283], ["Mg", 0.116, 0.8846, 0.9788], ["Mg", 0.4027, 0.0373, 0.2403], ["O", 0.5685, 0.706, 0.7988], ["Mg", 0.1868, 0.7633, 0.1934], ["Mg", 0.64, 0.0375, 0.7374], ["O", 0.2802, 0.8958, 0.2486], ["Mg", 0.8932, 0.1192, 0.1471], ["Mg", 0.9722, 0.2933, 0.4242], ["Mg", 0.9383, 0.919, 0.6958], ["O", 0.6704, 0.4513, 0.7716], ["O", 0.7702, 0.9099, 0.7217], ["Mg", 0.8282, 0.5042, 0.8444], ["O", 0.917, 0.9206, 0.5125], ["Mg", 0.3566, 0.394, 0.9823], ["O", 0.9715, 0.6862, 0.4148], ["Mg", 0.6954, 0.555, 0.6288], ["O", 0.2545, 0.137, 0.2983], ["Mg", 0.3345, 0.6044, 0.3801], ["O", 0.1501, 0.9779, 0.4517], ["O", 0.5299, 0.5965, 0.5938], ["Mg", 0.3025, 0.6493, 0.9505], ["O", 0.4059, 0.7703, 0.023], ["Mg", 0.4549, 0.4348, 0.5302], ["O", 0.1977, 0.3509, 0.711], ["Hf", 0.3362, 0.2969, 0.2923], ["O", 0.3813, 0.4021, 0.1543], ["O", 0.4885, 0.1971, 0.2872], ["O", 0.2887, 0.5307, 0.5516], ["Mg", 0.5541, 0.6891, 0.9729], ["Hf", 0.228, 0.6912, 0.6353], ["O", 0.4468, 0.749, 0.3798], ["Mg", 0.3639, 0.2376, 0.7196], ["Mg", 0.5006, 0.1874, 0.4713], ["O", 0.1018, 0.5878, 0.7062], ["O", 0.976, 0.1066, 0.3058], ["Mg", 0.5219, 0.4967, 0.1928], ["O", 0.2686, 0.0988, 0.6644], ["O", 0.8618, 0.1857, 0.5147], ["O", 0.4791, 0.5146, 0.9475], ["O", 0.7266, 0.7574, 0.9585], ["O", 0.8584, 0.3777, 0.3246], ["O", 0.9915, 0.0852, 0.7102], ["O", 0.9345, 0.3816, 0.7418], ["O", 0.5782, 0.6559, 0.1513], ["O", 0.7244, 0.5604, 0.4572], ["O", 0.356, 0.234, 0.8989], ["Mg", 0.0625, 0.8251, 0.4817], ["Mg", 0.962, 0.5169, 0.6362], ["O", 0.6652, 0.3966, 0.2124], ["Mg", 0.1996, 0.4513, 0.1706], ["Mg", 0.8805, 0.5424, 0.3943], ["Mg", 0.2092, 0.9486, 0.7173], ["O", 0.1993, 0.2729, 0.1112], ["O", 0.5793, 0.8883, 0.5791], ["O", 0.3502, 0.2834, 0.4789], ["Mg", 0.7228, 0.7616, 0.7911], ["Mg", 0.1124, 0.573, 0.3851], ["O", 0.0429, 0.8498, 0.2637], ["O", 0.3307, 0.642, 0.7732], ["O", 0.5103, 0.997, 0.8426], ["O", 0.6104, 0.2475, 0.0067], ["O", 0.7573, 0.4976, 0.0117], ["Mg", 0.2975, 0.4785, 0.7222], ["O", 0.5347, 0.9274, 0.2338], ["Mg", 0.7503, 0.8847, 0.5505], ["Mg", 0.2546, 0.1236, 0.4862], ["Mg", 0.6216, 0.4151, 0.9448], ["Mg", 0.8367, 0.8832, 0.9816], ["O", 0.0131, 0.462, 0.4819], ["O", 0.3823, 0.0635, 0.0626], ["Mg", 0.397, 0.9188, 0.9439], ["O", 0.4713, 0.4947, 0.363], ["Mg", 0.1883, 0.3754, 0.5223], ["O", 0.2057, 0.7217, 0.4588], ["Mg", 0.9964, 0.7043, 0.7997], ["Mg", 0.4897, 0.7596, 0.664], ["Mg", 0.8164, 0.085, 0.3828], ["Hf", 0.1288, 0.0152, 0.2682], ["O", 0.8471, 0.0549, 0.9877], ["O", 0.5176, 0.1479, 0.6485], ["O", 0.2211, 0.6107, 0.2443], ["O", 0.6029, 0.327, 0.5112], ["O", 0.9794, 0.8744, 0.8754], ["Mg", 0.5668, 0.6269, 0.4267], ["O", 0.1003, 0.0318, 0.0871], ["Mg", 0.5426, 0.8985, 0.4068], ["O", 0.0941, 0.2028, 0.8998], ["Mg", 0.4562, 0.7805, 0.1939], ["Mg", 0.006, 0.0761, 0.521], ["Mg", 0.6927, 0.9502, 0.2097]]}, "run_times": ["r²SCAN and HSE06 on the channel's crystal in our DFT code (8 atoms): 44 s on 16 vCPUs (Intel Xeon).", "melt, quench and vibrations of the glass with PET-MAD, 6 runs (126 atoms): 3,063 to 3,180 s each on 4 vCPUs (AMD EPYC).", "r²SCAN relaxation of the glass in our DFT code, 6 runs (126 atoms): 109 to 370 s each on 16 vCPUs (AMD EPYC, Intel Xeon).", "levels of the glass in our DFT code, once with HSE06 and twice with dielectric-dependent PBE0, 6 runs (126 atoms): 371 to 721 s each on 16 vCPUs (AMD EPYC).", "melt and quench of the insulator on the channel with PET-MAD, 10 runs (257 atoms): 1,273 to 5,210 s each on 16 vCPUs (AMD EPYC).", "r²SCAN relaxation of the stack in our DFT code, 10 runs (257 atoms): 260 to 1,007 s each on 16 vCPUs (AMD EPYC, Intel Xeon)."]}